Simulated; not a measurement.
{"film": "amorphous Ga–Zn oxide (Ga:Zn = 1:1)", "defect": "one H in an oxygen vacancy", "series": "Single H atoms in oxygen vacancies in amorphous Ga–Zn oxide (Ga:Zn = 1:1), from site to site", "method": "Plane-wave PAW DFT in our DFT code, at the one k-point (¼, ¼, ¼) and at the film's own fixed lattice. r²SCAN found the structures, with the middle of a smooth cutoff at 330 eV in the searches and then at 540 eV. HSE06, DD-PBE0 and HISS are single points at those structures, at 510 eV. DD-PBE0 has 1/ε∞ = 0.306 of exact exchange, by the film's calculated ε∞, and HISS is a double range-separated hybrid. An even number of electrons was relaxed without spin, and then tested for a lower magnetic state in r²SCAN, but in the hybrids only at saddles with a narrow gap. \"HSE06, relaxed\" is no single point, but has each structure converged again in HSE06. At each charge DFT relaxed starting structures about the site, and for a full shell that stayed there a learned potential proposed more. The lowest form at the site was taken, which needn't be the lowest in the cell. Where hops were searched, it then settled, step by step, into any lower minimum that it reaches with its electrons kept, either over less than 0.2 eV or, if that minimum is no hop away, by a way no higher than its lowest hop. Values are for the settled form unless they say otherwise. Only forms with the H on metal were searched, and a hydroxyl beside trapped electrons may lie lower. Further electrons count as the defect's if a metal within 4.2 Å of the H has a good share of them, so their trap may be a new bond beside it. Some starts at −1 moved metals or an O by 1 to 3 Å to make room for one, and how fast such a form arises is unknown. The learned potential followed up only the first round of those starts, and only where that gave a new or lower form. A formation energy has the Fermi level at the conduction edge, counts O from ½O₂ and H from ½H₂ at rest, and has Kumagai and Oba's correction for a charge's images. A level (q/q′) is the Fermi level at which those charges tie. Levels are counted from the same method's conduction edge in the perfect cell, with its atoms at rest, so a negative one is in the gap and a positive one in the band. That edge is at Γ, from a 2×2×2 mesh. Electrons that spread over more than a quarter of the atoms are the band's, and give no value. Atoms' shares and charges, lengths and harmonic wavenumbers are r²SCAN's. A free energy adds the ideal gas and three modes for each atom that comes or goes, and no other change in the film's vibrations or edges. To see whether the glass itself had relaxed, each full shell's form was undone, with any missing O put back in the best of up to 25 holes. A form one hop away wasn't, and may include such a gain. It's the end of one of the lowest few hops, and others may end lower. In, Ga and Zn count as bonded to O within 2.65, 2.35 and 2.5 Å, and to H within 2.45, 2.2 and 2.25. A bond to O is broken or made if it passes that by 0.15 Å on both sides. Coordinates are in Å from the O, the vacant site, the H or the middle of two H.", "film's_making": "The film is modelled by 8 cubic, periodic and stoichiometric cells of 162 atoms, with no surface and no hydrogen of their own. A learned potential cooled each from a melt, at 10 K/ps from 1,900 to 700 K, at no pressure. r²SCAN relaxed the cells to zero pressure, though a cube keeps a shear stress of about 1 GPa, and aged them: it put a vacancy (neutral, and +2) or a proton at each O, or a hydride beside each metal atom, relaxed, undid that and relaxed again, and kept any form that was over 0.04 eV lower with no O–O or metal–metal bond. A wider search can still find lower ones. A sputtered or ALD film isn't made so, and its structure may differ.", "known_errors": "At 34 sites r²SCAN's search was repeated with twice the effort and another seed. Of their 60 forms, 49 kept their energy within 0.05 eV. Seven came out lower, by up to 0.4 eV (about 30% of r²SCAN's gap), and four higher, by up to 0.75. Forms in five compositions were relaxed again in cells eight times as large, in r²SCAN at the lower cutoff and with no new search. Some bare vacancies then gave their electrons to the band, and fell by 0.4 to 1.5 eV (30% of r²SCAN's gap or more), so the small cell can hold forms that a film wouldn't. They were all three neutral ones whose filled level lay within 0.3 eV of the conduction edge, three of 13 from there to 0.7, and seven of nine at +1 within 0.6, but none of 13 deeper forms. With electrons kept at the defect, 39 levels moved by 0.05 eV (root mean square; 4% of that gap), and 81 formation energies by 0.06, but 20 others, in which more than five atoms move over 0.5 Å, by 0.18 (15%). At the same structures, 16 r²SCAN levels differed in VASP by 0.04 eV, and 40 formation energies by 0.07 (root mean squares; 3 and 5% of the gap). From each method's conduction edge, 29 levels lay on average 0.57 eV higher in r²SCAN than in the RPA with G₀W₀'s edge, and 0.40 higher in HSE06 (19 and 14% of G₀W₀'s gap). DD-PBE0's and HISS's differed from the RPA's by 2 and 5% of it (root mean squares), though their gaps are 17% wider. Those tests were made before starts that rearrange the film were added at −1. With about twice the starts, that form's energy then stayed within 0.05 eV at 11 of 16 sites, fell at two, by up to 0.7 eV (about half of r²SCAN's gap), and rose at three, by up to 0.5. In cells eight times as large, 20 forms with two electrons trapped beside one H were relaxed again too. Five of the nine whose filled level lay over r²SCAN's conduction edge or within 0.3 eV of it gave them to the band, but none of 11 deeper ones. With their electrons kept, their levels moved by 0.05 eV (root mean square; 3% of r²SCAN's gap). ", "lab_check": "We found no measured thermodynamic level or formation energy of this defect in an amorphous film, so those and their trends with composition are unchecked. In crystalline ZnO, r²SCAN makes H on an O site a shallow donor, as is observed. Five of hydrogen's harmonic wavenumbers in crystalline ZnO and In₂O₃ were 5.3% from measured ones in r²SCAN (root mean square, with the stretches' anharmonicity taken out), which just misses our bar of 5%. This defect's two were 8% low and 5% high. HSE06's gap of amorphous InGaZnO₄ is 21% under measured ones, and DD-PBE0's and HISS's are 8 to 9% over.", "cell": {"atoms": "Ga36 Zn36 O90", "side_Å": 12.69, "film's_density_g/cm³": 5.17}, "site": "cell 7, site 82 (GaZn2), an O that was chosen at random, apart from its cell's others", "that_O_in_the_perfect_film": {"its_metals_(and_how_many_O_each_has)": "Ga at 1.84 Å (4 O), Zn at 1.94 Å (4 O), Zn at 1.99 Å (5 O)", "Bader_charge_e": -1.28, "electron's_potential_energy_over_the_mean_at_O_eV": 0.25, "atoms_within_3.5_Å_xyz": "O 0.00 0.00 0.00; Ga -0.78 -0.11 1.66; Zn -1.30 0.51 -1.35; Zn 1.46 1.31 0.33; O -0.20 1.63 2.13; Ga 1.24 0.26 -2.59; O -2.33 -1.08 1.31; O 2.57 0.61 -1.35; O 0.96 -1.58 -2.32; O -0.22 1.33 -2.69; O 0.65 3.11 -0.03; O -0.32 -3.17 -0.22; Ga 1.33 -2.80 -1.02; Zn -2.65 -1.90 -0.38; O -2.35 -1.04 -2.18; Ga -0.90 3.06 1.12; O -0.24 -0.78 3.28"}, "cell's_gap_eV": {"r²SCAN": 1.85, "HSE06": 3.09, "DD-PBE0": 4.35, "HISS": 3.98, "HSE06, relaxed": 3.12}, "calculated_static_permittivity_in_the_correction": 10.8, "charges": [{"charge": "+1", "starting_structures": "28", "hydrogen_is": "H on metal", "hydrogen": [{"nearest_O_Å": 2.515, "its_metals": "Zn at 1.65 Å (3 O), Ga at 1.78 Å (4 O)", "Bader_charge_e": -0.46}], "from_the_chosen_site_Å": 0.64, "film's_change": {"furthest_move": "Ga by 0.59 Å", "move_over_0.5_Å": "1 Ga and 1 O", "bonds_broken": "1 Ga–O", "bonds_made": "1 Ga–O"}, "atoms_within_3.5_Å_xyz": "H 0.00 0.00 0.00; Zn -0.74 0.43 -1.41; Ga -0.63 0.25 1.64; O 0.66 1.69 1.74; O -1.71 -1.26 1.38; Zn 2.30 1.55 0.43; Zn -2.03 -1.97 -0.35; O 0.41 1.39 -2.56; O -1.75 -1.10 -2.17; O 1.57 -1.45 -2.22; O -2.07 1.65 1.62; O -2.42 1.38 -1.38; O 0.27 -3.16 -0.26; Ga 1.91 0.39 -2.54; O 0.28 -0.44 3.19; O 3.14 0.73 -1.18; Ga 0.13 3.30 0.98", "H's_wavenumbers_cm⁻¹": [1564, 914, 731], "formation_energy_eV": {"r²SCAN": 3.59, "HSE06": 3.75, "DD-PBE0": 4.34, "HISS": 4.36, "HSE06, relaxed": 3.77}, "of_which_the_images'_correction_in_r²SCAN_eV": 0.15, "to_add_for_a_free_energy_eV": {"for its O, against 0.2 bar of O₂": {"100 °C": -0.39}, "for its H, against 0.05 bar of H₂": {"100 °C": 0.32}, "note": "Those two gases can't be in equilibrium together. In H₂, water sets a far lower potential for O, which wasn't calculated."}}, {"charge": "0", "starting_structures": "8, of which 6 gave electrons to the conduction band", "hydrogen_is": "H on metal", "hydrogen": [{"nearest_O_Å": 2.6, "its_metals": "Ga at 1.69 Å (3 O), Zn at 1.83 Å (4 O)", "Bader_charge_e": -0.45}], "trapped_electrons": {"of_the_highest_filled_level": "Zn with 3 O has 32% (and gains 0.43 e), Ga with 3 O has 7% (and gains 0.24 e)", "closest_of_those_metals": "Zn–Ga at 3.16 Å, against 3.11 in the perfect film"}, "from_the_chosen_site_Å": 1.15, "film's_change": {"furthest_move": "Ga by 0.24 Å"}, "trapped_electrons'_Kohn–Sham_level_eV": {"r²SCAN": -0.19, "HSE06": -0.7, "DD-PBE0": -1.77, "HISS": -1.18, "HSE06, relaxed": -0.76}, "formation_energy_eV": {"r²SCAN": 4.36, "HSE06": 4.28, "DD-PBE0": 4.36, "HISS": 4.64, "HSE06, relaxed": 4.27}}, {"charge": "−1", "starting_structures": "60, of which 22 gave electrons to the conduction band, 6 went to another place or bonding and 2 trapped their charge elsewhere in the film", "hydrogen_is": "H on metal", "hydrogen": [{"nearest_O_Å": 2.603, "its_metals": "Zn at 1.63 Å (4 O), Zn at 1.77 Å (4 O)", "Bader_charge_e": -0.42}], "trapped_electrons": {"of_the_highest_filled_level": "Ga with 3 O has 20% (and gains 0.69 e), Zn with 3 O has 20% (and gains 0.47 e)", "closest_of_those_metals": "Ga–Zn at 2.53 Å, against 3.11 in the perfect film"}, "from_the_chosen_site_Å": 2.47, "film's_change": {"furthest_move": "Zn by 0.44 Å"}, "atoms_within_3.5_Å_xyz": "H 0.00 0.00 0.00; Zn -0.62 1.49 -0.26; Zn 1.53 -0.62 0.61; O 0.60 -0.58 2.47; O 0.32 0.80 -2.46; O 0.47 -2.48 -0.92; O 0.60 2.72 0.68; Ga -3.08 0.09 0.36; O -2.32 1.80 1.04; Ga -1.02 -1.43 2.60; O 2.75 -0.89 -1.23; O 2.97 0.83 0.83; O -2.51 -0.54 2.07; Zn 1.86 -0.42 -2.92; Ga -0.97 -2.65 -2.06", "H's_wavenumbers_cm⁻¹": [1580, 837, 677], "trapped_electrons'_Kohn–Sham_level_eV": {"r²SCAN": -0.93, "HSE06": -1.66, "DD-PBE0": -2.77, "HISS": -2.24, "HSE06, relaxed": -1.68}, "formation_energy_eV": {"r²SCAN": 4.19, "HSE06": 3.81, "DD-PBE0": 3.37, "HISS": 3.83, "HSE06, relaxed": 3.78}, "of_which_the_images'_correction_in_r²SCAN_eV": 0.12, "to_add_for_a_free_energy_eV": {"for its O, against 0.2 bar of O₂": {"100 °C": -0.39}, "for its H, against 0.05 bar of H₂": {"100 °C": 0.31}, "note": "Those two gases can't be in equilibrium together. In H₂, water sets a far lower potential for O, which wasn't calculated."}}], "level_(+1/−1)_from_the_conduction_edge_eV": {"r²SCAN": 0.3, "HSE06": 0.03, "DD-PBE0": -0.48, "HISS": -0.27, "HSE06, relaxed": 0.01}, "stable_charge_at_the_conduction_edge,_before_any_hop": {"r²SCAN": "+1", "HSE06": "+1", "DD-PBE0": "−1", "HISS": "−1", "HSE06, relaxed": "+1"}, "those_methods_agree_on_it": false, "formation_energy_of_this_site's_vacancy_with_no_H,_before_any_settling_elsewhere,_by_charge_eV": {"+2": {"r²SCAN": 3.99, "HSE06": 4.38, "DD-PBE0": 5.51, "HISS": 5.38, "HSE06, relaxed": 4.41}, "0": {"r²SCAN": 3.85, "HSE06": 3.68, "DD-PBE0": 3.79, "HISS": 4.11, "HSE06, relaxed": 3.67}}, "energy_of_filling_it_from_H₂,_for_each_H,_with_electrons_at_the_conduction_edge_eV": {"from charge 0 to +1": {"r²SCAN": -0.25, "HSE06": 0.08, "DD-PBE0": 0.55, "HISS": 0.26, "HSE06, relaxed": 0.09}, "from charge +2 to +1": {"r²SCAN": -0.4, "HSE06": -0.63, "DD-PBE0": -1.18, "HISS": -1.02, "HSE06, relaxed": -0.64}}, "notes": ["At charge 0, in r²SCAN, the highest filled level lies over the conduction edge or within 0.6 eV of it, so in a larger cell the band may take its electrons."], "note_on_the_runs": "A run of rough relaxations has up to four, with the time of all and the steps of the longest.", "run_times": ["rough r²SCAN relaxations of a search, in our DFT code, 42 runs (162 atoms): 71 to 2,460 s each on 4 vCPUs (AMD EPYC, Intel Xeon).", "relaxations with a learned potential, and not DFT, 2 runs (162 atoms): 4 to 5 s each on one shared H100.", "r²SCAN relaxation and single point, in our DFT code, 3 runs (162 atoms): 167 to 548 s each on 8 vCPUs (AMD EPYC, Intel Xeon).", "single points in HSE06, DD-PBE0, HISS, with the search for lower states, in our DFT code, 3 runs (162 atoms): 42 to 89 s each on one H100.", "HSE06 relaxation and single point, in our DFT code, 3 runs (162 atoms): 20 to 34 s each on one H100.", "r²SCAN force constants by finite differences, in our DFT code, 3 runs (162 atoms): 178 to 324 s each on 8 vCPUs (AMD EPYC, Intel Xeon).", "the molecule O₂ in each method, in our DFT code (2 atoms): 79 s on one H200.", "the molecule H₂ in each method, in our DFT code (2 atoms): 50 s on one H200.", "rough r²SCAN relaxations of a search, in our DFT code (162 atoms): 8 s on one H200.", "r²SCAN relaxation and single point, in our DFT code (162 atoms): 11 s on one H200.", "single points in HSE06, DD-PBE0, HISS, with the search for lower states, in our DFT code (162 atoms): 34 s on one H200.", "HSE06 relaxation and single point, in our DFT code (162 atoms): 17 s on one H200.", "single points in r²SCAN, HSE06, DD-PBE0, HISS, with the search for lower states, in our DFT code (162 atoms): 113 s on one H200.", "single points in HSE06, with the search for lower states, in our DFT code (162 atoms): 30 s on one H200."]}